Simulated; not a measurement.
{"fragment": "iPr-amd", "formula": "C8H17N2", "abbreviations": {"iPr-amd": "N,N'-diisopropylacetamidinate, C8H17N2"}, "face": "NiSi(111)", "about": "Part of a network of reactions for the thermal atomic layer deposition of NiSi on itself. The slab was cut from the crystal at rev-vdW-DF2's lattice (a = 5.156, b = 3.364, c = 5.600 Å), and is 8.2 Å thick, with its lowest 57% of atoms held and Ni and Si outermost. In rev-vdW-DF2 it had the lowest surface energy, by only 1 to 3%, of 39 endings of 9 low-index faces that aren't polar, each in its smallest cell, at chemical potentials midway between those of the film's equilibria with its two neighbouring solids. In rev-vdW-DF2's tests of this slab with Cl, CO and an adatom, a finer k-mesh than the energies' moved an energy of adsorption by up to 0.01 eV (0.8%), a wider cell (where the site was the same) by 0.009 eV (0.7%), and more held layers by 0.03 eV (2.3%), where the percentages are of those energies' mean size.", "method": "Plane-wave PAW DFT. rev-vdW-DF2 made the structures and vibrations, from starts that learned potentials proposed, and r²SCAN+rVV10, optB88-vdW and RPBE are single points on those structures. optB88-vdW is close kin to rev-vdW-DF2, so their agreement shows little, and RPBE has no dispersion, so it binds large fragments too weakly. A star marks what is adsorbed. Each fragment is alone in its cell on a clean face, where a film that grows is crowded and rough. Energies are electronic, with no zero-point energy unless they say so. The slab is Ni56Si64, with its lowest 68 atoms held, in a cell of 1.54 nm² by 25 Å, with a dipole correction. Its k-mesh is 2×2 shifted for structures and 3×3 shifted for energies, which are extrapolated from a Gaussian smearing of 0.2 eV. Each energy had a search for lower electronic states. rev-vdW-DF2's also tested for a magnet, and the other methods have spin only where it found one. Free molecules and solids were relaxed in rev-vdW-DF2 too, in cells and meshes of their own, and each method has one cutoff for them and the slab. Atoms count as bonded within 1.22 times the sum of their covalent radii plus 0.1 Å, and hollows of different stacking aren't told apart. Wavenumbers are with the slab held still, so by the reduced mass the stretch of a bond to one of its atoms is too low, by up to about half where that atom is much the lighter.", "search": "The learned potential PET-MAD relaxed 112 starts, which were made by docking it at random sites. It then tried 96 changes to the lowest. Another learned potential relaxed 144 more starts. DFT relaxed 4 of the proposed structures.", "known_errors": ["Against 9 binding energies of H, O and small molecules on Ru, Rh and Ir, derived from measurements, the mean absolute error was 0.33 eV (29% of the mean size) in rev-vdW-DF2, 0.49 (43%) in r²SCAN+rVV10, 0.33 (29%) in optB88-vdW and 0.29 (25%) in RPBE. In rev-vdW-DF2, all of them were too strong. RPBE's error is mostly that of NH₃ and two alkanes, which it binds too weakly or not at all. In rev-vdW-DF2, 7 differences between them of over 0.2 eV (0.61 on average) were 25% off, and 100% had the right sign. So rev-vdW-DF2 missed our pass mark (0.2 eV and 25%, with differences under 50% off and 85% right in sign). Trends between faces are barely tested. No measured case had a halogen, a precursor or a large ligand, or was on Mo or a compound.", "A random 75 early fragments were searched again, about three times as hard and from another seed. In rev-vdW-DF2 that found a state over 0.1 eV lower (3% of a mean formation energy) in 6 of them, by at most 0.8 eV. The larger ones among them had had about 50 to 65 starts on PET-MAD, where later ones have 112."], "first_starts_that_became_something_else_on_PET-MAD": {"CH3CH(CH3)NCCH3* + CH3CH(CH3)N*": 2}, "formation_energy_eV": {"reaction": "8 CH4(g) + 2 NH3(g) → iPr-amd* + 10.5 H2(g)", "rev-vdW-DF2": 4.59, "r²SCAN+rVV10": 5.24, "optB88-vdW": 4.39, "RPBE": 8.13, "range": "3.74 eV, 67% of their mean size (0.85 eV without RPBE)", "signs": "agree"}, "in_rev-vdW-DF2": {"bonded": "C to 1 Si; N to 1 Si (×2)", "bonds_to_the_slab_Å": {"C5–Si(s)": [2.01], "N6–Si(s)": [1.75], "N17–Si(s)": [1.75]}, "own_bonds_Å": {"C1–C5": 1.53, "C5–N6": 1.49, "N6–C7": 1.48, "C7–C9": 1.53, "C7–C13": 1.53, "C5–N17": 1.48, "N17–C18": 1.48, "C18–C20": 1.53, "C18–C24": 1.53}, "bader_charge_e": -1.92, "bader_charges_e": {"C1": 0.02, "C5": 0.08, "N6": -1.38, "C7": 0.36, "C9": 0.02, "C13": 0.01, "N17": -1.38, "C18": 0.34, "C20": 0.02, "C24": 0.02}, "work_function_eV": {"clean": 4.92, "with_it": 4.22}, "largest_move_of_a_slab_atom_Å": 0.4, "poses_and_their_eV_above_it_on_the_structures_mesh": [["C to 1 Si; N to 1 Si (×2)", 0.0], ["C to 1 Si; N to 1 Si (×2)", 0.02], ["N to 1 Si (×2)", 0.07], ["N to 1 Ni; N to 1 Si", 0.08]], "structure_Å": "C1 0.00 0.00 2.63; H2 0.70 0.85 2.63; H3 -1.01 0.41 2.46; H4 0.01 -0.46 3.63; C5 0.36 -0.97 1.51; N6 1.77 -1.44 1.57; C7 2.50 -1.48 2.86; H8 1.74 -1.48 3.65; C9 3.41 -0.27 3.06; H10 2.87 0.68 2.90; H11 4.25 -0.30 2.35; H12 3.82 -0.26 4.08; C13 3.30 -2.78 3.01; H14 4.13 -2.82 2.29; H15 2.66 -3.66 2.85; H16 3.73 -2.83 4.02; N17 -0.62 -2.07 1.32; C18 -1.38 -2.73 2.41; H19 -1.90 -3.55 1.88; C20 -2.49 -1.88 3.04; H21 -3.20 -2.55 3.55; H22 -3.05 -1.33 2.28; H23 -2.11 -1.17 3.79; C24 -0.48 -3.40 3.45; H25 0.05 -2.67 4.07; H26 -1.10 -4.02 4.12; H27 0.25 -4.05 2.95; Si(s) 0.03 0.03 -0.21; Si(s) 2.46 -1.86 0.01; Si(s) -0.65 -2.81 -0.27"}, "run_times": ["a search for a fragment's poses with the learned potential PET-MAD (147 atoms): 1,222 s on 16 vCPUs (AMD EPYC).", "relaxations with a learned potential, and not DFT (147 atoms): 58 s on one shared H100.", "rev-vdW-DF2 relaxation of a slab, 5 runs (120 to 147 atoms): 55 to 1,011 s each on 16 vCPUs (AMD EPYC, Intel Xeon).", "rev-vdW-DF2 single point on a slab, with a search for lower electronic states, 3 runs (120 to 147 atoms): 33 to 1,529 s each on 16 vCPUs (AMD EPYC, Intel Xeon).", "r²SCAN+rVV10 single point on a slab, with a search for lower electronic states, 2 runs (120 to 147 atoms): 370 to 406 s each on 16 vCPUs (AMD EPYC).", "optB88-vdW single point on a slab, with a search for lower electronic states, 2 runs (120 to 147 atoms): 88 to 115 s each on 16 vCPUs (AMD EPYC).", "RPBE single point on a slab, with a search for lower electronic states, 2 runs (120 to 147 atoms): 73 to 164 s each on 16 vCPUs (AMD EPYC, Intel Xeon).", "rev-vdW-DF2 force constants of an adsorbate by finite differences in the DFT code, 5 runs (147 atoms): 741 to 2,785 s each on 16 vCPUs (AMD EPYC, Intel Xeon)."]}